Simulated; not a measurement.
{"fragment": "MoF5", "formula": "MoF5", "face": "tetragonal MoSi₂(112)", "about": "Part of a network of reactions for the thermal atomic layer deposition of MoSi2 on itself. The slab was cut from the crystal at rev-vdW-DF2's lattice (a = 3.215, c = 7.867 Å), and is 8.3 Å thick, with its lowest 57% of atoms held and Si outermost. In rev-vdW-DF2 it had the lowest surface energy of 19 endings of 9 low-index faces that aren't polar, each in its smallest cell, at chemical potentials midway between those of the film's equilibria with its two neighbouring solids. In rev-vdW-DF2's tests of this slab with Cl, CO and an adatom, a finer k-mesh than the energies' moved an energy of adsorption by up to 0.02 eV (1.8%), a wider cell (where the site was the same) by 0.03 eV (2.3%), and more held layers by 0.09 eV (7.4%), where the percentages are of those energies' mean size. Its outer atoms shift off their symmetric places, in patterns that lie within 0.02 eV a cell of one another. The film is taken to be this form of the crystal, though it may grow in another, or be amorphous.", "method": "Plane-wave PAW DFT. rev-vdW-DF2 made the structures and vibrations, from starts that learned potentials proposed, and r²SCAN+rVV10, optB88-vdW and RPBE are single points on those structures. optB88-vdW is close kin to rev-vdW-DF2, so their agreement shows little, and RPBE has no dispersion, so it binds large fragments too weakly. A star marks what is adsorbed. Each fragment is alone in its cell on a clean face, where a film that grows is crowded and rough. Energies are electronic, with no zero-point energy unless they say so. The slab is Mo24Si60, with its lowest 48 atoms held, in a cell of 1.24 nm² by 25 Å, with a dipole correction. Its k-mesh is 2×2 shifted for structures and 3×3 for energies, which are extrapolated from a Gaussian smearing of 0.2 eV. Each energy had a search for lower electronic states. rev-vdW-DF2's also tested for a magnet, and the other methods have spin only where it found one. Free molecules and solids were relaxed in rev-vdW-DF2 too, in cells and meshes of their own, and each method has one cutoff for them and the slab. Atoms count as bonded within 1.22 times the sum of their covalent radii plus 0.1 Å, and hollows of different stacking aren't told apart. Wavenumbers are with the slab held still, so by the reduced mass the stretch of a bond to one of its atoms is too low, by up to about half where that atom is much the lighter.", "search": "The learned potential PET-MAD relaxed 64 starts, which were made by bringing the free molecule down onto the face, and as that could put its centre on the slab, 48 more that were docked. It then tried 32 changes to the lowest. Another learned potential relaxed 96 more starts. DFT relaxed 5 of the proposed structures.", "known_errors": ["Against 9 binding energies of H, O and small molecules on Ru, Rh and Ir, derived from measurements, the mean absolute error was 0.33 eV (29% of the mean size) in rev-vdW-DF2, 0.49 (43%) in r²SCAN+rVV10, 0.33 (29%) in optB88-vdW and 0.29 (25%) in RPBE. In rev-vdW-DF2, all of them were too strong. RPBE's error is mostly that of NH₃ and two alkanes, which it binds too weakly or not at all. In rev-vdW-DF2, 7 differences between them of over 0.2 eV (0.61 on average) were 25% off, and 100% had the right sign. So rev-vdW-DF2 missed our pass mark (0.2 eV and 25%, with differences under 50% off and 85% right in sign). Trends between faces are barely tested. No measured case had a halogen, a precursor or a large ligand, or was on Mo or a compound.", "In all 26 whole reactions that were checked against tabulated enthalpies (of metal halides, carbonyls and RuO₄), all four methods put the way from the gaseous precursor to the film too far uphill, by a mean 1.6 to 1.9 eV a molecule (47% to 57% of the mean size). Their spread doesn't show this error, and how it's shared among the steps is unknown.", "A random 75 early fragments were searched again, about three times as hard and from another seed. In rev-vdW-DF2 that found a state over 0.1 eV lower (3% of a mean formation energy) in 6 of them, by at most 0.8 eV. The larger ones among them had had about 50 to 65 starts on PET-MAD, where later ones have 112."], "first_starts_that_became_something_else_on_PET-MAD": {"MoF4* + F*": 5}, "adsorption_energy_eV": {"reaction": "MoF5(g) → MoF5*", "unpaired_electrons_in_the_gas": 1, "rev-vdW-DF2": -2.75, "r²SCAN+rVV10": -3.41, "optB88-vdW": -2.87, "RPBE": -1.73, "range": "1.68 eV, 62% of their mean size (0.66 eV without RPBE)", "signs": "agree"}, "formation_energy_eV": {"reaction": "Mo(solid) + 5 HF(g) → MoF5* + 2.5 H2(g)", "rev-vdW-DF2": -3.37, "r²SCAN+rVV10": -4.26, "optB88-vdW": -3.9, "RPBE": -2.4, "range": "1.86 eV, 53% of their mean size (0.89 eV without RPBE)", "signs": "agree"}, "desorption": {"about": "Whole, by detailed balance with an ideal gas, assuming that every collision sticks with no barrier, on 15 sites a nm². It may react sooner. The adsorbate's atoms vibrate harmonically on a rigid slab, with imaginary modes and those under 50 cm⁻¹ raised to that, which understates the entropy of what is loosely bound.", "°C": [200, 300, 400], "rev-vdW-DF2_zero_point_change_on_adsorbing_eV": 0.01, "free_energy_of_adsorption_at_10_Pa_eV": {"rev-vdW-DF2": [-1.32, -1.03, -0.74], "r²SCAN+rVV10": [-1.98, -1.69, -1.4], "optB88-vdW": [-1.44, -1.15, -0.87], "RPBE": [-0.3, -0.01, 0.28]}, "log10_rate_constant_per_s": {"rev-vdW-DF2": [-10.3, -5.3, -1.9], "r²SCAN+rVV10": [-17.3, -11.1, -6.8], "optB88-vdW": [-11.5, -6.4, -2.8], "RPBE": [0.6, 3.7, 5.8], "range": [17.9, 14.8, 12.6], "range_without_RPBE": [7.0, 5.8, 4.9]}}, "in_rev-vdW-DF2": {"bonded": "Mo to 1 Mo and 2 Si; F to 1 Si (×3)", "bonds_to_the_slab_Å": {"Mo1–Mo(s)": [2.86], "Mo1–Si(s)": [2.87, 2.99], "F2–Si(s)": [1.75], "F3–Si(s)": [1.79], "F6–Si(s)": [1.73]}, "own_bonds_Å": {"Mo1–F2": 2.29, "Mo1–F3": 2.12, "Mo1–F4": 1.88, "Mo1–F5": 1.88, "Mo1–F6": 2.18}, "bader_charge_e": -1.83, "bader_charges_e": {"Mo1": 1.86, "F2": -0.85, "F3": -0.81, "F4": -0.57, "F5": -0.61, "F6": -0.83}, "work_function_eV": {"clean": 4.58, "with_it": 5.33}, "d_band_centre_of_the_bonded_atoms_when_clean_eV": -0.28, "moment_of_the_cell_μB": 2.0, "largest_move_of_a_slab_atom_Å": 0.27, "wavenumbers_cm-1": "59 75 83 123 129 149 154 169 183 200 274 314 338 415 463 469 619 633", "poses_and_their_eV_above_it_on_the_structures_mesh": [["Mo to 1 Mo and 2 Si; F to 1 Si (×3)", 0.0], ["Mo to 1 Mo and 2 Si; F to 1 Si (×3)", 0.02], ["Mo to 1 Mo and 4 Si; F to 1 Si (×4)", 0.31], ["Mo to 1 Mo and 2 Si; F to 1 Si (×2)", 0.33]], "structure_Å": "Mo1 0.00 0.00 1.76; F2 1.82 -1.34 1.39; F3 1.57 1.42 1.74; F4 0.51 -0.76 3.40; F5 -1.39 1.17 2.25; F6 -1.46 -1.62 1.75; Mo(s) 0.02 -0.05 -1.11; Si(s) 2.00 1.36 0.01; Si(s) -1.41 -1.81 0.03; Si(s) 2.36 -1.03 -0.24"}, "run_times": ["a search for a fragment's poses with the learned potential PET-MAD (90 atoms): 601 s on 16 vCPUs (AMD EPYC).", "relaxations with a learned potential, and not DFT (90 atoms): 18 s on one shared H100.", "rev-vdW-DF2 relaxation of a slab, 6 runs (84 to 90 atoms): 23 to 285 s each on 16 vCPUs (AMD EPYC).", "rev-vdW-DF2 single point on a slab, with a search for lower electronic states, 3 runs (84 to 90 atoms): 16 to 186 s each on 16 vCPUs (AMD EPYC).", "r²SCAN+rVV10 single point on a slab, with a search for lower electronic states, 2 runs (84 to 90 atoms): 92 to 247 s each on 16 vCPUs (AMD EPYC).", "optB88-vdW single point on a slab, with a search for lower electronic states, 2 runs (84 to 90 atoms): 29 to 181 s each on 16 vCPUs (AMD EPYC).", "RPBE single point on a slab, with a search for lower electronic states, 2 runs (84 to 90 atoms): 41 to 140 s each on 16 vCPUs (AMD EPYC).", "rev-vdW-DF2 force constants of an adsorbate by finite differences in the DFT code (90 atoms): 503 s on 16 vCPUs (AMD EPYC)."]}